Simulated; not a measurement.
{"formula": "CsRbPb2F6", "space_group": "Amm2", "property": "electric field gradients and quadrupole couplings", "method": {"name": "r²SCAN", "program": "dft", "known_error": "In our tests on 74 crystals, 83 quadrupole couplings of various elements lay typically 10% from the measured ones, and within 25% four times in five, though small ones can be far off."}, "notes": ["The gradients are for atoms at rest. Vzz is the tensor's principal value of largest size. A coupling is the size of eQVzz/h, for the isotope's tabulated quadrupole moment Q (Stone, IAEA, INDC(NDS)-0833, 2021). A site's number counts its element's sites in the structure's order.", "Spin–orbit coupling is left out, which can move the gradients at and beside Pb. In our tests it moved some heavy elements' by next to nothing, and Bi's in Bi₂Se₃ by over half.", "We haven't compared a gradient at Pb with measurement, so the known error doesn't cover it.", "The remaining notes are on the crystal's structure and ground state.", "Without spin–orbit coupling, the gap in r²SCAN of a halide of Tl or Pb is typically about 10% too narrow.", "With spin–orbit coupling a gap in r²SCAN is usually too narrow, so it needn't be nearer the real one than the gap without."], "caution": "The crystal's structure or ground state is in some doubt; see the notes after the results.", "values": {"sites": {"Cs": {"Vzz_1e21_V_per_m2": 9.57, "asymmetry": 0.47, "isotope": "133Cs", "quadrupole_coupling_size_MHz": 0.793, "highest_NQR_line_MHz": 0.166}, "Rb": {"Vzz_1e21_V_per_m2": 5.45, "asymmetry": 0.1, "Vzz_axis": "along c", "isotope": "87Rb", "quadrupole_coupling_size_MHz": 17.6, "highest_NQR_line_MHz": 8.81}, "Pb": {"Vzz_1e21_V_per_m2": -15.5, "asymmetry": 0.02}, "F1": {"Vzz_1e21_V_per_m2": 5.33, "asymmetry": 0.18}, "F2": {"Vzz_1e21_V_per_m2": 4.01, "asymmetry": 0.04}, "F3": {"Vzz_1e21_V_per_m2": 4.73, "asymmetry": 0.11}, "F4": {"Vzz_1e21_V_per_m2": 5.61, "asymmetry": 0.13}}}, "structure": {"cell": {"a": 4.765, "b": 9.243, "c": 9.927}, "sites": [["Cs", "2a", 0, 0, 0], ["Rb", "2a", 0, 0, 0.436], ["Pb", "4e", 0.5, 0.24, 0.7311], ["F", "2b", 0.5, 0, 0.2087], ["F", "2b", 0.5, 0, 0.8261], ["F", "4d", 0, 0.2375, 0.2581], ["F", "4e", 0.5, 0.198, 0.4499]], "relaxed_in": "r²SCAN", "starting_structure": "a calculated one, made by putting other elements into a structure from the Materials Project or the Crystallography Open Database and relaxing it with the learned potential PET-OMat"}, "ground_state": {"method": "r²SCAN", "program": "dft", "energy_above_hull_meV_per_atom": 16, "magnetic_order": "none"}, "notes_on_the_results": {"notes": ["The remaining notes are on the crystal's structure and ground state.", "The crystal's relaxation moved far from the starting structure."]}, "run_times": {"this_property": ["r²SCAN single point with electric field gradients (10 atoms, 160 k-points): 30 s on 4 vCPUs (Intel Xeon)."]}}